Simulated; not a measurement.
{"formula": "CuGaOS", "space_group": "P2_1/c", "property": "point defect", "of": {"defect": "Cu vacancy"}, "method": {"name": "HSE06 supercell at one k-point, with the atoms held where r²SCAN left them after a search in PBEsol, and corrected for its size", "program": "VASP 6.6.1, with our DFT code for the band gap and the permittivities, and pydefect 0.10.1 for the correction"}, "notes": ["A shallow level's depth isn't the hybrid's own, since the model takes its mass and permittivity from the study in r²SCAN.", "The remaining notes are on the crystal's structure and ground state.", "r²SCAN puts Cu's and Ag's filled d levels too high, so such a compound's gap is typically 0.6 to 1.1 eV too narrow, and can close."], "caution": "Some of these results are doubtful; see the notes after them.", "structure": {"cell": {"a": 8.685, "b": 5.255, "c": 5.884, "beta": 86.36}, "sites": [["Cu", "4e", 0.0231, 0.2452, 0.4938], ["Ga", "4e", 0.3911, 0.0846, 0.6725], ["O", "4e", 0.468, 0.1907, 0.3785], ["S", "4e", 0.1461, 0.5139, 0.2384]], "relaxed_in": "r²SCAN", "starting_structure": "a calculated one from the Open Quantum Materials Database"}, "values": {"host_band_gap_eV": 1.34, "stable_charges": [0, -1], "transition_levels": [{"charges": "0/-1", "above_valence_band_eV": 0.13, "below_conduction_band_eV": 1.21, "kind": "shallow acceptor"}]}, "ground_state": {"method": "r²SCAN", "program": "our DFT code", "energy_above_hull_meV_per_atom": 90, "magnetic_order": "none"}, "notes_on_the_results": {"notes": ["Charges from +1 to −1 were calculated, in a supercell of 64 atoms whose images lie 10.5 Å apart. There, at one mean-value k-point, away from Γ, VASP relaxed seven defect structures with PBEsol, and then, with r²SCAN, the best at each charge that the defect held. A relaxation stops, often at its first step in the second functional, once it is predicted to gain under 4 meV more in the first or 8 meV in the second, and that gain is counted. One that runs out of steps may have up to 50 meV left. The size correction (after Kumagai and Oba) uses a static permittivity of 8.4 to 11.0 by axis, from our DFT code's perturbation theory with r²SCAN. That functional gives this crystal a direct gap of only 0.44 eV, so the permittivity is a rough one, from a coarse k-mesh that avoids the points of high symmetry.", "VASP then ran HSE06 on two of the defect's structures and on the perfect cell, with the atoms held. Those are the states that were stable in r²SCAN or might become so, and the hybrid hasn't tested any other charge. The valence-band top is the perfect cell's highest level, moved by r²SCAN's step from its k-point to the true top, and the gap of 1.3 eV is HSE06's by our DFT code.", "As the Fermi level rises through the gap, the defect's charge goes from 0 to −1. (0/−1) is shallow: no deeper state of its hole was found, and a hydrogen-like model with a calculated band mass of 0.82 free-electron masses binds it by roughly 0.13 eV. No positive state was found to be stable in the gap.", "Counting from the valence-band top, the study from r²SCAN's energies, in the same gap, has (0/−1) shallow, about 0.13 eV from the valence-band top by a hydrogen-like model.", "At a charge of −1, its 4 nearest S (at first 2.28 to 2.44 Å away) move about 0.05 Å inwards, and its 2 nearest Cu (at first 2.61 to 2.71 Å away) move about 0.05 Å inwards.", "In HSE06 some of the charge is in a band at a charge of 0, so that state is left out.", "These further numbers aren't settled. A state at a charge of 0 isn't counted, since some of the charge is in a band. If it is counted, then by HSE06's own states, at 0 and −1, (0/−1) lies 0.33 eV above the valence-band top. The energy of so spread a hole depends on the cell. At its one k-point, the perfect crystal's highest filled level lies 0.06 eV below the valence-band top, and the hole gains up to 0.12 eV by exchange with itself."], "on_the_method": {"known_error": "This sort of defect wasn't checked systematically, but donors' levels deeper than 0.1 eV were 0.3 eV from measured ones on average, and anion vacancies' 0.5 eV."}}, "run_times": {"this_property": ["Our DFT code, r²SCAN single point (16 atoms, 36 k-points): 6 s on 4 vCPUs (AMD EPYC 9R45).", "Our DFT code, HSE06 single point (16 atoms, 75 k-points): 1.7 min on 16 vCPUs (Intel Xeon).", "Our DFT code, r²SCAN single point with band energies (16 atoms, 80 k-points, bands at 4 k-points): 20 s on 4 vCPUs (Intel Xeon).", "Our DFT code, r²SCAN DFPT permittivity and Born charges with their ground state (16 atoms, 32 k-points): 90 s on 16 vCPUs (AMD EPYC).", "Our DFT code, r²SCAN DFPT Γ-point phonons with their ground state (16 atoms, 32 k-points): 19 min on 16 vCPUs (Intel Xeon).", "pydefect, finite-size charge corrections, 7 runs: 2 to 4 s each on 4 vCPUs, summing to 20 s.", "Its runs, timed or not, include those on the perfect crystal, and the semilocal search for the defect's structures."]}}